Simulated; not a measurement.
{"formula": "LiTl2CeBr6", "space_group": "P2_1/c", "property": "magnetic ordering temperature, exchange couplings and magnons", "method": {"name": "r²SCAN+U (U = 1 eV on Ce) fit to collinear orders' energies, with a classical Monte Carlo", "program": "The DFT code and UppASD 6.0.2", "known_error": "Our tests had too few crystals with such spins to give its error."}, "notes": ["These values belong to the calculated collinear order, which may well not be the real one, and another order would have others.", "The couplings are from the energies of collinear orders, with the relaxed crystal held. 13 runs were made, in cells of up to 40 atoms. The k-meshes have 9 to 18 points.", "The remaining notes are on the crystal's structure and ground state.", "In our tests on UO₂, CeO₂ and CeF₃, the gap in r²SCAN+U was about 1 to 3 eV too narrow (against the measured gaps in Chen and Kaltsoyannis, J. Phys. Chem. C 126, 11426, 2022; Lukens et al., Chemical Science, 2023; and Itoh et al., Journal of Luminescence, 2009).", "r²SCAN+U can choose the wrong magnetic order, or give one to a crystal that really has none."], "caution": "The crystal's structure or ground state is in some doubt; see the notes after the results.", "structure": {"cell": {"a": 7.558, "b": 7.98, "c": 13.2, "beta": 124.34}, "sites": [["Li", "2a", 0, 0, 0], ["Tl", "4e", 0.2219, 0.0775, 0.7467], ["Ce", "2d", 0.5, 0, 0.5], ["Br", "4e", 0.1389, 0.2015, 0.4527], ["Br", "4e", 0.2551, 0.6931, 0.4531], ["Br", "4e", 0.3379, 0.018, 0.2412]], "relaxed_in": "r²SCAN+U (U = 1 eV on Ce)", "starting_structure": "a calculated one from the Alexandria database"}, "values": {"curie_temperature_K": null}, "ground_state": {"method": "r²SCAN+U", "program": "dft", "energy_above_hull_meV_per_atom": 32, "magnetic_order": "ferromagnetic", "kind_of_order_is_decided_in_this_method": false}, "notes_on_the_results": {"notes": ["Because of the f moments of Ce, none of the figures below is given as a value.", "They are fitted to E = −Σ J e·e over pairs of unit vectors, so a positive J favours parallel spins. There are 4 couplings, out to 8.0 Å, which take in those of longer bonds. Of the couplings, 1 is too small to tell from none, and taken as none. The fit misses the energies by 0.00 meV per spin, where those energies span 0.02 meV per spin. The spins are Ce 1.0 μB, by the orders' net moments. Spin–orbit coupling is left out, and the functional describes the f moments of Ce badly, so what follows may be far from the truth.", "No coupling reaches 0.01 meV, so its spins are as good as free, and there are no values.", "The remaining notes are on the crystal's structure and ground state.", "The magnetic order is undecided, since the lowest states are too close to rank with confidence. The spins lie 7.6 Å or more apart and hardly couple, so they would be paramagnetic at all but the lowest temperatures."]}, "run_times": {"this_property": ["r²SCAN+U single point, 12 runs (spin-polarised): from 30 s (20 atoms, 18 k-points) to 2.5 min (40 atoms, 12 k-points) on 16 vCPUs, summing to 13 min.", "r²SCAN+U single point (20 atoms, 18 k-points, spin-polarised): 1.7 min on 4 vCPUs (Intel Xeon).", "Together these used 3.7 vCPU-hours."]}}